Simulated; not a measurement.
{"formula": "In2SnS", "space_group": "I-42d", "property": "relaxed structure and formation energy", "method": {"name": "r²SCAN+rVV10", "program": "dft", "known_error": "On compounds with a large volume per atom in our tests, it missed measured formation enthalpies by 0.06 eV per atom and volumes by 1.7% on average. Its competing phases and elements may have used one too. Put on one zero, their energies agreed within 0.13 meV per atom in nine of ten, but about one magnetic run in fifty ended in another state."}, "notes": ["A learned potential took the relaxation's first steps, and DFT finished it. No distortion of lower symmetry was looked for, except any that an order of spins or orbitals brings, so the crystal may be unstable against one.", "The values with spin–orbit coupling rest on a further run, with no atom moved. All the others leave it out.", "The hull is built from a list of measured and predicted phases of these elements, in the same method. Most of those were relaxed by a learned potential and then loosely by DFT, which in a few left the potential's cell as it was.", "The formation energy is relative to fcc In, grey Sn and orthorhombic S₈.", "Our list of phases has no other structure of this formula, so none was compared."], "caution": "Some of these results are doubtful; see the notes after them.", "values": {"formation_energy_eV_per_atom": -0.285, "energy_above_hull_meV_per_atom": 80, "cohesive_energy_eV_per_atom": 3.24, "band_gap_eV": 0.0, "states_at_fermi_level_per_eV_per_atom": 0.003, "unenhanced_sommerfeld_coefficient_mJ_per_K2_per_mol_of_atoms": 0.006, "density_g_per_cm3": 5.17, "volume_Å3_per_atom": 30.53, "magnetic_order": "none", "formation_energy_with_spin_orbit_eV_per_atom": -0.286, "band_gap_with_spin_orbit_eV": 0.0, "states_at_fermi_level_with_spin_orbit_per_eV_per_atom": 0.0, "dimensions_of_bonding": 3, "is_polar": false, "nearest_neighbours_Å": {"In–S": 2.65, "In–Sn": 2.77}, "neighbours": {"In": "2 S at 2.65 Å and 2 Sn at 2.77 Å", "Sn": "4 In at 2.77 Å [tetrahedron]", "S": "4 In at 2.65 Å [SIn₄ tetrahedron]"}, "lowest_mixture_of_other_formulas": [{"formula": "In4SnS4", "space_group": "Pa-3", "share_of_atoms": 0.562, "formation_energy_eV_per_atom": -0.651, "structure_is_from": "the Materials Project"}, {"formula": "In", "share_of_atoms": 0.25}, {"formula": "Sn", "share_of_atoms": 0.188}], "energy_above_that_mixture_meV_per_atom": 80}, "structure": {"cell": {"a": 6.196, "c": 12.726}, "sites": [["In", "8d", 0.2672, 0.25, 0.125], ["Sn", "4a", 0, 0, 0], ["S", "4b", 0, 0, 0.5]], "relaxed_in": "r²SCAN+rVV10", "before_relaxation": {"source": "a calculated one from the Alexandria database", "space_group": "I-42d", "cell": {"a": 6.317, "c": 12.884}, "sites": [["In", "8d", 0.2677, 0.25, 0.125], ["Sn", "4a", 0, 0, 0], ["S", "4b", 0, 0, 0.5]]}}, "notes_on_the_results": {"notes": ["The states at the Fermi level are averaged over about 0.1 eV. The mesh of k-points doesn't resolve so few, so they and the Sommerfeld coefficient are only rough.", "No moments survive from a start with parallel spins.", "Any gap is under 0.05 eV, as the valence and conduction bands touch or nearly do. They are at most 0.04 eV apart.", "With spin–orbit coupling it has no gap, as the valence and conduction bands touch.", "Its bands, in r²SCAN+rVV10, touch or overlap only slightly, and that functional can close a real gap."]}, "run_times": {"relaxation_and_ground_state": ["The learned potential PET-MAD, first guess at the structure, which DFT may not use (8 atoms): 9 s on 4 vCPUs (Intel Xeon).", "r²SCAN+rVV10 single point, 4 runs (8 atoms): from 8 s (147 k-points, light settings) to 14 s (392 k-points) on 4 vCPUs, summing to 49 s.", "r²SCAN+rVV10 relaxation (8 atoms, 147 k-points, 5 steps): 8 s on 16 vCPUs (AMD EPYC).", "r²SCAN+rVV10 single point with band energies, 2 runs (8 atoms, 200 k-points): 11 s (bands at 100 k-points) and 22 s (bands at 280 k-points) on 16 vCPUs.", "r²SCAN+rVV10 single point with band energies (8 atoms, 200 k-points, bands at 12 k-points): 21 s on 4 vCPUs (Intel Xeon).", "r²SCAN+rVV10 single point with density of states (8 atoms, 75 k-points, 600-point k-mesh for the density of states): 28 s on 4 vCPUs (AMD EPYC).", "r²SCAN+rVV10+SOC single point with density of states (8 atoms, 75 k-points, 600-point k-mesh for the density of states): 43 s on 16 vCPUs (AMD EPYC).", "r²SCAN+rVV10+SOC single point with band energies (8 atoms, 75 k-points, bands at 8 k-points): 10 s on 16 vCPUs (AMD EPYC).", "Together these used 32 vCPU-minutes."]}}